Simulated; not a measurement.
{"formula": "NiScF5", "space_group": "C2/c", "property": "altermagnetism and spin splitting", "method": {"name": "r²SCAN+U (U = 2.4 eV on Ni)", "program": "dft", "known_error": "Its classing of a given order agreed with a second analysis for all 137 antiferromagnets in our tests, and r²SCAN overstated the largest splitting by 40% in the one metal that we set against photoemission (Yang et al., arXiv:2405.12575)."}, "notes": ["These values belong to the calculated collinear order, which may well not be the real one, and another order would have others.", "The remaining notes are on the crystal's structure and ground state.", "In our tests on five chlorides and bromides, the gap in r²SCAN with a U was up to 1.5 eV too narrow. We have tested no fluoride, whose gap may be several eV too narrow.", "r²SCAN+U can choose the wrong magnetic order, or give one to a crystal that really has none."], "caution": "Some of these results are doubtful; see the notes after them.", "structure": {"cell": {"a": 8.583, "b": 6.365, "c": 7.179, "beta": 114.25}, "sites": [["Ni", "4a", 0, 0, 0], ["Sc", "4e", 0, 0.4524, 0.25], ["F", "4e", 0, 0.1243, 0.25], ["F", "8f", 0.0123, 0.3158, 0.9576], ["F", "8f", 0.2501, 0.4647, 0.3671]], "relaxed_in": "r²SCAN+U (U = 2.4 eV on Ni)", "starting_structure": "a calculated one from the Alexandria database"}, "values": {"is_altermagnet": true, "largest_spin_moment_within_a_sphere_μB": 1.75, "wave_type": "d", "mean_splitting_in_the_top_1_eV_of_filled_states_eV": 0.016, "mean_splitting_in_the_bottom_1_eV_of_empty_states_eV": 0.006, "largest_splitting_in_those_filled_states_eV": 0.091, "is_clearly_below_other_sorts_of_order": false, "best_other_order_less_best_altermagnet_meV_per_magnetic_atom": 0.0}, "ground_state": {"method": "r²SCAN+U", "program": "dft", "energy_above_hull_meV_per_atom": 44, "magnetic_order": "antiferromagnetic"}, "notes_on_the_results": {"notes": ["In the calculated order, spins are opposed in all of the Ni–Ni pairs at 3.59 Å. The real crystal's pattern can be another.", "It is an altermagnet, of d-wave type. No translation or inversion takes one spin's atoms to the other's, but a twofold rotation does. So the two spins' bands are split, with a sign that changes across two surfaces through Γ. Of the orders that were searched, the best that isn't an altermagnet lies within 0.5 meV per Ni of it, which is too close to rank. That compares the best order of each sort on the structure and k-points of the search's rougher runs, and so leaves out what each gains by relaxing. The two oppose about the same shares of the near pairs of spins, so a list of orders by those shares may show them as one. An order that alternates from cell to cell is no altermagnet. For each of the 5 distinct ways to double the cell, the one that is most like this order was also run, with no atom moved from this order's own relaxed structure. The lowest of those, which alternates across the (100) planes, lies within 0.5 meV per Ni of it, which is too close to rank. The energy that is given for the best other order counts the lowest of the doubled cells too.", "The splittings leave out spin–orbit coupling, and are between each band and the same band of the other spin at its k-point. A mean splitting is over a mesh of 1,009 k-points that is skewed to keep off the planes where symmetry allows no splitting. The largest splitting found in the top 1 eV of the filled states is 0.091 eV, between −0.75 and −0.65 eV from the valence top, at a point near k = (0.54, 0.3, −0.33). Bands are paired in order of energy, which understates a splitting where they cross. Here k is in the reciprocal axes of the conventional cell."]}, "run_times": {"this_property": ["r²SCAN+U single point with band energies, 2 runs (14 atoms, 245 k-points, bands at 252 k-points, spin-polarised): 26 to 30 s each on 16 vCPUs (AMD EPYC).", "r²SCAN+U single point, 6 runs (spin-polarised): from 13 s (14 atoms, 128 k-points) to 35 s (28 atoms, 64 k-points) on 16 vCPUs (AMD EPYC), summing to 2.3 min.", "Together these used 52 vCPU-minutes."]}}